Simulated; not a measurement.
{"formula": "Fr3VOF5", "space_group": "I4mm", "property": "magnetic ordering temperature, exchange couplings and magnons", "method": {"name": "r²SCAN+U (U = 1 eV on V) fit to collinear orders' energies, with a classical Monte Carlo", "program": "The DFT code and UppASD 6.0.2", "known_error": "On oxides and fluorides with a U it was mostly too low, and came within a quarter of the measured ordering temperature for 7 of 9 in our first test but only 1 of 11 in a second, where it gave 0.1 to 2 times the measured one, and it was far too high for a ferromagnetic iodide."}, "notes": ["These values belong to the calculated collinear order, which may well not be the real one, and another order would have others.", "The couplings are from the energies of collinear orders, with the relaxed crystal held. 10 runs were made, in cells of up to 40 atoms. The k-meshes have 12 to 36 points.", "The model leaves out anisotropy, which can hold a collinear order against a small gain.", "The Curie–Weiss temperature is much rougher than an ordering temperature, and can have the wrong sign where couplings compete.", "A coupling's neighbours are the number of such pairs that an atom of its first site has, on average.", "With the same couplings, quantum spins S would have mean-field and Curie–Weiss temperatures (S + 1)/S times as large as these classical ones.", "With a U the couplings and magnons may still be too strong. Classical spins order too low, which can hide that in the temperature.", "The values leave out spin–orbit coupling.", "The remaining notes are on the crystal's structure and ground state.", "Nearly all the compounds of Fr from which the hull is built are copies of like elements' compounds, so a missing competing phase is likelier than usual.", "In our tests on five chlorides and bromides, the gap in r²SCAN with a U was up to 1.5 eV too narrow. We have tested no fluoride, whose gap may be several eV too narrow.", "r²SCAN+U can choose the wrong magnetic order, or give one to a crystal that really has none.", "A U can give moments to a compound with one d electron that really has none, as it does the metal SrVO₃, and VO₂, whose ions really pair."], "caution": "Some of these results are doubtful; see the notes after them.", "structure": {"cell": {"a": 6.798, "c": 9.547}, "sites": [["Fr", "2a", 0, 0, 0], ["Fr", "4b", 0, 0.5, 0.2475], ["V", "2a", 0, 0, 0.4897], ["O", "2a", 0, 0, 0.3173], ["F", "2a", 0, 0, 0.7019], ["F", "8c", 0.2008, 0.2008, 0.513]], "relaxed_in": "r²SCAN+U (U = 1 eV on V)", "starting_structure": "a guess, made by putting other elements into another crystal's structure, with its cell estimated from like compounds, by learned potentials and a fit to DFT's volumes"}, "values": {"curie_temperature_K": null, "mean_field_temperature_K": null, "curie_weiss_temperature_K": -0.19, "model_keeps_the_order": false, "magnon_bandwidth_meV": null, "mean_spins_with_what_they_induce_μB": {"V": 1.0}, "chief_couplings": [{"pair": "V–V", "distance_Å": 6.8, "neighbours": 4, "J_meV": -0.01}]}, "ground_state": {"method": "r²SCAN+U", "program": "dft", "energy_above_hull_meV_per_atom": 0, "magnetic_order": "ferromagnetic", "kind_of_order_is_decided_in_this_method": false}, "notes_on_the_results": {"notes": ["They are fitted to E = −Σ J e·e over pairs of unit vectors, so a positive J favours parallel spins. There are 2 couplings, out to 6.8 Å, which take in those of longer bonds. Of the couplings, 1 is too small to tell from none, and taken as none. The fit misses the energies by 0.00 meV per spin, where those energies span 0.05 meV per spin.", "All of one atom's couplings add up to: V −0.05 meV.", "Cooled in UppASD, the model ends in a spiral or canted state, 0.05 meV per spin below this order. In that state the V–V pairs at 6.80 Å that are parallel in this order have a mean cosine of −1.00.", "In a classical Monte Carlo (UppASD) the cooled state orders at 0.08 K, against 0.19 K in mean field. Since that state isn't the collinear order that was calculated, neither of its temperatures is given as a value. In one direction its order has next to no stiffness, since its layers or chains are hardly coupled or since couplings cancel, and a lone layer or chain of such spins never quite orders. So the Monte Carlo's figure is only an estimate: the temperature at which the order spreads across the finite sample that was simulated, or across one of its layers. Whether and where the real crystal orders would depend on its anisotropy and on quantum fluctuations, which are left out.", "The remaining notes are on the crystal's structure and ground state.", "The magnetic order is undecided, since the lowest states are too close to rank with confidence.", "The gap depends on the order: in r²SCAN+U and on the same k-points, another state, with opposed spins and no net moment, has a gap that is 0.07 eV wider."]}, "run_times": {"this_property": ["r²SCAN+U single point, 6 runs (20 atoms, spin-polarised): from 2.1 min (36 k-points) to 4.0 min (32 k-points) on 4 vCPUs (Intel Xeon), summing to 18 min.", "r²SCAN+U single point, 4 runs (40 atoms, 12 k-points, spin-polarised): 45 s to 2.2 min each on 16 vCPUs, summing to 5.7 min.", "UppASD, classical Heisenberg Monte Carlo temperature scan with the model's ground state (1 spin and 2 couplings per cell, supercells of some thousands of spins): 51 s on 16 vCPUs (AMD EPYC).", "Together these used 2.9 vCPU-hours."]}}